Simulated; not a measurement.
{"formula": "In2MoSbO8", "space_group": "Cmmm", "property": "relaxed structure and formation energy", "method": {"name": "r²SCAN+U (U = 2.7 eV on Mo)", "program": "dft", "known_error": "On oxides and halides with a U in our tests, it missed measured formation enthalpies by 0.03 eV per atom and volumes by 1% on average. Its competing phases and elements may have used any of our builds. Put on one zero, their energies agreed within 0.13 meV per atom in nine of ten, but about one magnetic run in fifty ended in another state."}, "notes": ["A learned potential took the relaxation's first steps, and DFT finished it. No distortion of lower symmetry was looked for, except any that an order of spins or orbitals brings, so the crystal may be unstable against one.", "The values with spin–orbit coupling rest on a further run, with no atom moved and the spins started along c. All the others leave it out.", "The hull is built from a list of measured and predicted phases of these elements, in the same method. Most of those were relaxed by a learned potential and then loosely by DFT, which in a few left the potential's cell as it was.", "The energies of the metals with a U, and of O₂, F₂ and Cl₂, each have a shift that is fitted to measured formation enthalpies.", "A label such as O1 counts that element's sites, in the structure's order.", "Our list of phases has no other structure of this formula, so none was compared.", "Its gap is called direct or indirect in the zone of the magnetic cell, which is twice as large as the crystal's primitive cell and folds its bands.", "The gap in r²SCAN+U may be too narrow, but a U on Mo or W can also open a gap in a crystal that is really a metal.", "r²SCAN+U can choose the wrong magnetic order, or give one to a crystal that really has none.", "A U can give moments to a compound with one d electron that really has none, as it does the metal SrVO₃, and VO₂, whose ions really pair."], "caution": "Some of these results are doubtful; see the notes after them.", "structure": {"cell": {"a": 6.654, "b": 6.857, "c": 6.404}, "sites": [["In", "4k", 0, 0, 0.2505], ["Mo", "2b", 0.5, 0, 0], ["Sb", "2c", 0.5, 0, 0.5], ["O", "4g", 0.2155, 0, 0], ["O", "4h", 0.2077, 0, 0.5], ["O", "8n", 0, 0.3176, 0.2501]], "relaxed_in": "r²SCAN+U (U = 2.7 eV on Mo)", "before_relaxation": {"source": "a calculated one from the Alexandria database", "space_group": "Cmmm", "cell": {"a": 6.745, "b": 6.978, "c": 6.48}, "sites": [["In", "4k", 0, 0, 0.2506], ["Mo", "2b", 0.5, 0, 0], ["Sb", "2c", 0.5, 0, 0.5], ["O", "4g", 0.2133, 0, 0], ["O", "4h", 0.2071, 0, 0.5], ["O", "8n", 0, 0.3182, 0.25]]}}, "values": {"formation_energy_eV_per_atom": -1.89, "energy_above_hull_meV_per_atom": 6, "band_gap_eV": 2.41, "gap_is_direct": false, "least_direct_gap_eV": 2.54, "density_g_per_cm3": 6.54, "volume_Å3_per_atom": 12.17, "magnetic_order": "antiferromagnetic", "kind_of_order_is_decided_in_this_method": true, "net_moment_μB_per_formula_unit": 0.0, "formation_energy_with_spin_orbit_eV_per_atom": -1.885, "band_gap_with_spin_orbit_eV": 2.41, "dimensions_of_bonding": 3, "is_polar": false, "nearest_neighbours_Å": {"Mo–O": 1.89, "Sb–O": 1.95, "In–O": 2.11}, "neighbours": {"In": "6 O (2 at 2.11, 2 at 2.15 and 2 at 2.18 Å) [InO₆ octahedron, angles 82 to 97°]", "Mo": "6 O (2 at 1.89 and 4 at 2.03 Å) [MoO₆ octahedron, angles 76 to 104°]", "Sb": "6 O (2 at 1.95 and 4 at 2.03 Å) [SbO₆ octahedron, angles 76 to 104°]", "O1": "1 Mo at 1.89 Å and 2 In at 2.15 Å", "O2": "1 Sb at 1.95 Å and 2 In at 2.11 Å", "O3": "1 Sb at 2.03 Å, 1 Mo at 2.03 Å and 1 In at 2.18 Å"}, "shortest_distances_of_other_pairs_Å": {"In–In": 3.2, "Mo–Sb": 3.2, "In–Sb": 3.69, "In–Mo": 3.69}, "lowest_mixture_of_other_formulas": [{"formula": "InSbO4", "space_group": "P2_1/c", "share_of_atoms": 0.5, "formation_energy_eV_per_atom": -1.822, "structure_is_from": "Alexandria"}, {"formula": "In2Mo3O12", "space_group": "P2_1/c", "share_of_atoms": 0.236, "formation_energy_eV_per_atom": -1.947, "structure_is_from": "the Materials Project"}, {"formula": "In2O3", "space_group": "Ia-3", "share_of_atoms": 0.139, "formation_energy_eV_per_atom": -1.94, "structure_is_from": "the Materials Project"}, {"formula": "MoO2", "space_group": "P4_2/mnm", "share_of_atoms": 0.125, "formation_energy_eV_per_atom": -2.052, "structure_is_from": "the Materials Project"}], "energy_above_that_mixture_meV_per_atom": 6}, "notes_on_the_results": {"notes": ["Through its 6 O, In shares edges with 2 In, and corners with 4 Mo and 4 Sb. Through its 6 O, Mo shares edges with 2 Sb, and corners with 8 In. Through its 6 O, Sb shares edges with 2 Mo, and corners with 8 In.", "The formation energy is relative to tetragonal In, Mo's fitted energy, rhombohedral Sb and O₂'s fitted energy.", "Occupations of the d shells' natural orbitals, out of 1 for each spin, with U = 2.7 eV on Mo: Mo, majority 0.96, 0.41, 0.37, 0.36, 0.34 and minority 0.38, 0.36, 0.30, 0.29, 0.12.", "The electrons with a U may settle in several states, and this is the lowest that a search found in this cell."]}, "run_times": {"relaxation_and_ground_state": ["The learned potential PET-MAD, first guess at the structure, which DFT may not use (12 atoms): 12 s on 4 vCPUs (Intel Xeon).", "r²SCAN+U single point, 15 runs: from 6 s (12 atoms, 36 k-points, light settings) to 20 s (12 atoms, 256 k-points, spin-polarised) on 4 vCPUs (AMD EPYC), summing to 2.9 min.", "r²SCAN+U single point (24 atoms, 128 k-points, spin-polarised): 15 s on 16 vCPUs (AMD EPYC).", "r²SCAN+U search for the lowest filling of the orbitals, 2 runs (spin-polarised, light settings): 11 s (24 atoms, 12 k-points) and 15 s (12 atoms, 3×3×3 k-mesh) on 4 vCPUs (AMD EPYC).", "r²SCAN+U relaxation (12 atoms, 72 k-points, spin-polarised, 6 steps): 12 s on 16 vCPUs (AMD EPYC).", "r²SCAN+U single point with band energies, 3 runs (24 atoms, spin-polarised): from 13 s (24 k-points, bands at 12 k-points) to 29 s (128 k-points, bands at 94 k-points) on 16 vCPUs, summing to 66 s.", "r²SCAN+U+SOC single point with band energies (24 atoms, 24 k-points, bands at 12 k-points): 1.8 min on 16 vCPUs (AMD EPYC).", "Together these used 67 vCPU-minutes."]}}